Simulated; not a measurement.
{"material": "amorphous Y₀.₅Zr₀.₅O₁.₂₇N₀.₃₂ on 4H-SiC", "family": "amorphous insulators on GaN and silicon carbide", "design": {"channel": "4H-SiC", "host": "Y", "guest": "Zr", "share": 0.5, "nitrogen": 0.2}, "what": "one periodic stack of partly crystallised Y₀.₅Zr₀.₅O₁.₂₇N₀.₃₂ and 4H-SiC(0001), with two interfaces", "formula": "Y18Zr18C120H24N14O54Si120", "method": "Quenched from the melt with the learned potential PET-MAD, and partly relaxed in r²SCAN with the channel's inner planes held. The barriers use this stack's line-up, HSE06 edges for the channel, and dielectric-dependent PBE0 edges for the vibrating glass. The channel is two mirrored halves, whose backs are capped with hydrogen and face each other across a gap.", "check_against_measurements": {"summary": "Barriers for holes were compared with 18 photoemission values from three groups, mostly of simple oxides on GaN. A change of insulator within one group's values was 0.63 eV off, against 1.03 eV for predicting no change, but among the metal oxides alone it was hardly better than predicting no change. Barriers for electrons failed the same check (1.6 eV off, no better than no change), and oxynitrides, the interface's own dipole and the other properties are unchecked.", "properties": {"barrier for holes": {"bar": "missed, with an error in a change of 0.63 eV, where 0.5 was allowed and predicting no change gives 1.03", "least_change_taken_as_resolved": "0.65 eV"}}, "failed": {"barrier for electrons": "an error in a change of 1.63 eV, against a bar of 0.50 and 1.60 for predicting no change"}}, "known_limit": "Against 12 measured cases on GaN and SiC, ten of this method's conduction edges were within about 0.8 eV, as often high as low. MgO's was about 3 eV too low, and that of an oxide of Al and Ti 1.5 eV too high. So a change in the barrier for electrons between insulators was no better than predicting none.", "caveats": ["By our own rule, a cell is partly crystallised if its cations' strongest Bragg peak is over half a perfect crystal's. Glassy ones have 0.15 to 0.4 of it, and some lie between.", "The hybrid's gaps of these glasses can miss those of real films by about 2 eV either way. Silica's is 9.9 eV against a measured 8.9 (Afanas'ev and Stesmans, 2000), and MgO's barriers on GaN are 2.3 eV for holes and 0.1 for electrons, against a measured 1.2 and 2.8 (Supardan and colleagues, 2019)."], "quench_ps": 13.8, "partly_crystallised": true, "strongest_bragg_peak_of_the_cations": 0.657, "barriers_ev": {"electrons": 0.469, "holes": 0.896}, "r2scan_gap_at_one_k_point_ev": 1.326, "largest_force_left_ev_angstrom": 0.109, "structure_from_learned_potential": {"lattice_angstrom": [[9.228, 5.328, 0.0], [-9.228, 5.328, 0.0], [0.0, 0.0, 44.495]], "sites_fractional": [["Si", 0.9994, 0.5022, 0.6136], ["Si", 0.1625, 0.8329, 0.615], ["Si", 0.9949, 0.9995, 0.6183], ["Si", 0.1632, 0.3342, 0.6182], ["Si", 0.3352, 0.6721, 0.6147], ["Si", 0.3271, 0.1631, 0.6188], ["Si", 0.4983, 0.5046, 0.6162], ["Si", 0.6661, 0.8401, 0.6168], ["Si", 0.4988, 0.005, 0.6177], ["Si", 0.6661, 0.336, 0.6137], ["Si", 0.8301, 0.6712, 0.6162], ["Si", 0.833, 0.1735, 0.6156], ["C", 0.1668, 0.6687, 0.6007], ["C", 0.3305, 0.0007, 0.6021], ["C", 0.1623, 0.1667, 0.6036], ["C", 0.3305, 0.5008, 0.6022], ["C", 0.5009, 0.8385, 0.6017], ["C", 0.4956, 0.3344, 0.6028], ["C", 0.6646, 0.671, 0.6022], ["C", 0.8328, 0.0045, 0.6024], ["C", 0.6654, 0.1692, 0.6013], ["C", 0.8322, 0.5054, 0.6013], ["C", 0.9966, 0.8356, 0.6019], ["C", 0.0004, 0.3356, 0.6012], ["Si", 0.1672, 0.6673, 0.5588], ["Si", 0.3329, 0.0004, 0.5599], ["Si", 0.1657, 0.1664, 0.5605], ["Si", 0.3325, 0.4995, 0.5596], ["Si", 0.5005, 0.8346, 0.5595], ["Si", 0.4991, 0.333, 0.5598], ["Si", 0.6662, 0.6676, 0.5596], ["Si", 0.8335, 0.0008, 0.5598], ["Si", 0.6662, 0.1668, 0.5592], ["Si", 0.8328, 0.5008, 0.559], ["Si", 0.9994, 0.8343, 0.5596], ["Si", 0.0006, 0.3333, 0.5592], ["C", 0.1667, 0.5, 0.5453], ["C", 0.3333, 0.8333, 0.5453], ["C", 0.1667, 1.0, 0.5453], ["C", 0.3333, 0.3333, 0.5453], ["C", 0.5, 0.6667, 0.5453], ["C", 0.5, 0.1667, 0.5453], ["C", 0.6667, 0.5, 0.5453], ["C", 0.8333, 0.8333, 0.5453], ["C", 0.6667, 1.0, 0.5453], ["C", 0.8333, 0.3333, 0.5453], ["C", 0.0, 0.6667, 0.5453], ["C", 0.0, 0.1667, 0.5453], ["Si", 0.1667, 0.5, 0.5027], ["Si", 0.3333, 0.8333, 0.5027], ["Si", 0.1667, 1.0, 0.5027], ["Si", 0.3333, 0.3333, 0.5027], ["Si", 0.5, 0.6667, 0.5027], ["Si", 0.5, 0.1667, 0.5027], ["Si", 0.6667, 0.5, 0.5027], ["Si", 0.8333, 0.8333, 0.5027], ["Si", 0.6667, 1.0, 0.5027], ["Si", 0.8333, 0.3333, 0.5027], ["Si", 0.0, 0.6667, 0.5027], ["Si", 0.0, 0.1667, 0.5027], ["C", 0.1667, 0.6667, 0.4885], ["C", 0.3333, 0.0, 0.4885], ["C", 0.1667, 0.1667, 0.4885], ["C", 0.3333, 0.5, 0.4885], ["C", 0.5, 0.8333, 0.4885], ["C", 0.5, 0.3333, 0.4885], ["C", 0.6667, 0.6667, 0.4885], ["C", 0.8333, 0.0, 0.4885], ["C", 0.6667, 0.1667, 0.4885], ["C", 0.8333, 0.5, 0.4885], ["C", 0.0, 0.8333, 0.4885], ["C", 0.0, 0.3333, 0.4885], ["Si", 0.1667, 0.6667, 0.4461], ["Si", 0.3333, 0.0, 0.4461], ["Si", 0.1667, 0.1667, 0.4461], ["Si", 0.3333, 0.5, 0.4461], ["Si", 0.5, 0.8333, 0.4461], ["Si", 0.5, 0.3333, 0.4461], ["Si", 0.6667, 0.6667, 0.4461], ["Si", 0.8333, 0.0, 0.4461], ["Si", 0.6667, 0.1667, 0.4461], ["Si", 0.8333, 0.5, 0.4461], ["Si", 0.0, 0.8333, 0.4461], ["Si", 0.0, 0.3333, 0.4461], ["C", 1.0, 0.5, 0.4321], ["C", 0.1667, 0.8333, 0.4321], ["C", 0.0, 0.0, 0.4321], ["C", 0.1667, 0.3333, 0.4321], ["C", 0.3333, 0.6667, 0.4321], ["C", 0.3333, 0.1667, 0.4321], ["C", 0.5, 0.5, 0.4321], ["C", 0.6667, 0.8333, 0.4321], ["C", 0.5, 1.0, 0.4321], ["C", 0.6667, 0.3333, 0.4321], ["C", 0.8333, 0.6667, 0.4321], ["C", 0.8333, 0.1667, 0.4321], ["Si", 1.0, 0.5, 0.3895], ["Si", 0.1667, 0.8333, 0.3895], ["Si", 0.0, 0.0, 0.3895], ["Si", 0.1667, 0.3333, 0.3895], ["Si", 0.3333, 0.6667, 0.3895], ["Si", 0.3333, 0.1667, 0.3895], ["Si", 0.5, 0.5, 0.3895], ["Si", 0.6667, 0.8333, 0.3895], ["Si", 0.5, 1.0, 0.3895], ["Si", 0.6667, 0.3333, 0.3895], ["Si", 0.8333, 0.6667, 0.3895], ["Si", 0.8333, 0.1667, 0.3895], ["C", 0.1667, 0.6667, 0.3754], ["C", 0.3333, 0.0, 0.3754], ["C", 0.1667, 0.1667, 0.3754], ["C", 0.3333, 0.5, 0.3754], ["C", 0.5, 0.8333, 0.3754], ["C", 0.5, 0.3333, 0.3754], ["C", 0.6667, 0.6667, 0.3754], ["C", 0.8333, 0.0, 0.3754], ["C", 0.6667, 0.1667, 0.3754], ["C", 0.8333, 0.5, 0.3754], ["C", 0.0, 0.8333, 0.3754], ["C", 0.0, 0.3333, 0.3754], ["H", 0.1667, 0.6667, 0.3513], ["H", 0.3333, 0.0, 0.3513], ["H", 0.1667, 0.1667, 0.3513], ["H", 0.3333, 0.5, 0.3513], ["H", 0.5, 0.8333, 0.3513], ["H", 0.5, 0.3333, 0.3513], ["H", 0.6667, 0.6667, 0.3513], ["H", 0.8333, 0.0, 0.3513], ["H", 0.6667, 0.1667, 0.3513], ["H", 0.8333, 0.5, 0.3513], ["H", 0.0, 0.8333, 0.3513], ["H", 0.0, 0.3333, 0.3513], ["Si", 0.0004, 0.5037, 0.9983], ["Si", 0.167, 0.837, 0.0009], ["Si", 0.0077, 0.0042, 0.0018], ["Si", 0.1712, 0.3367, 0.0002], ["Si", 0.3332, 0.6729, 0.9983], ["Si", 0.3392, 0.172, 0.0012], ["Si", 0.5029, 0.5067, 0.9991], ["Si", 0.6651, 0.8373, 0.9984], ["Si", 0.4964, 0.0006, 0.001], ["Si", 0.6721, 0.3325, 0.9998], ["Si", 0.8362, 0.6717, 0.9969], ["Si", 0.8386, 0.1692, 0.0003], ["C", 0.1661, 0.6685, 0.0133], ["C", 0.3334, 0.0035, 0.0151], ["C", 0.1722, 0.1722, 0.0148], ["C", 0.3353, 0.5051, 0.013], ["C", 0.4996, 0.8355, 0.0138], ["C", 0.506, 0.3391, 0.0134], ["C", 0.6692, 0.6717, 0.0126], ["C", 0.8361, 0.0013, 0.0134], ["C", 0.6687, 0.1654, 0.0141], ["C", 0.8353, 0.5036, 0.0127], ["C", 0.0003, 0.8345, 0.0144], ["C", 0.0037, 0.3379, 0.0134], ["Si", 0.1663, 0.6665, 0.0562], ["Si", 0.3332, 0.0005, 0.0571], ["Si", 0.1677, 0.1678, 0.0571], ["Si", 0.3338, 0.5012, 0.0561], ["Si", 0.4999, 0.8333, 0.0564], ["Si", 0.5015, 0.3348, 0.0564], ["Si", 0.6674, 0.6676, 0.0557], ["Si", 0.8332, 0.9997, 0.0564], ["Si", 0.6671, 0.1663, 0.0566], ["Si", 0.8338, 0.5011, 0.0559], ["Si", 0.9994, 0.8328, 0.0567], ["Si", 0.0008, 0.3346, 0.0564], ["C", 0.1667, 0.5, 0.0706], ["C", 0.3333, 0.8333, 0.0706], ["C", 0.1667, 1.0, 0.0706], ["C", 0.3333, 0.3333, 0.0706], ["C", 0.5, 0.6667, 0.0706], ["C", 0.5, 0.1667, 0.0706], ["C", 0.6667, 0.5, 0.0706], ["C", 0.8333, 0.8333, 0.0706], ["C", 0.6667, 1.0, 0.0706], ["C", 0.8333, 0.3333, 0.0706], ["C", 0.0, 0.6667, 0.0706], ["C", 0.0, 0.1667, 0.0706], ["Si", 0.1667, 0.5, 0.1132], ["Si", 0.3333, 0.8333, 0.1132], ["Si", 0.1667, 1.0, 0.1132], ["Si", 0.3333, 0.3333, 0.1132], ["Si", 0.5, 0.6667, 0.1132], ["Si", 0.5, 0.1667, 0.1132], ["Si", 0.6667, 0.5, 0.1132], ["Si", 0.8333, 0.8333, 0.1132], ["Si", 0.6667, 1.0, 0.1132], ["Si", 0.8333, 0.3333, 0.1132], ["Si", 0.0, 0.6667, 0.1132], ["Si", 0.0, 0.1667, 0.1132], ["C", 0.1667, 0.6667, 0.1273], ["C", 0.3333, 0.0, 0.1273], ["C", 0.1667, 0.1667, 0.1273], ["C", 0.3333, 0.5, 0.1273], ["C", 0.5, 0.8333, 0.1273], ["C", 0.5, 0.3333, 0.1273], ["C", 0.6667, 0.6667, 0.1273], ["C", 0.8333, 0.0, 0.1273], ["C", 0.6667, 0.1667, 0.1273], ["C", 0.8333, 0.5, 0.1273], ["C", 0.0, 0.8333, 0.1273], ["C", 0.0, 0.3333, 0.1273], ["Si", 0.1667, 0.6667, 0.1698], ["Si", 0.3333, 0.0, 0.1698], ["Si", 0.1667, 0.1667, 0.1698], ["Si", 0.3333, 0.5, 0.1698], ["Si", 0.5, 0.8333, 0.1698], ["Si", 0.5, 0.3333, 0.1698], ["Si", 0.6667, 0.6667, 0.1698], ["Si", 0.8333, 0.0, 0.1698], ["Si", 0.6667, 0.1667, 0.1698], ["Si", 0.8333, 0.5, 0.1698], ["Si", 0.0, 0.8333, 0.1698], ["Si", 0.0, 0.3333, 0.1698], ["C", 1.0, 0.5, 0.1838], ["C", 0.1667, 0.8333, 0.1838], ["C", 0.0, 0.0, 0.1838], ["C", 0.1667, 0.3333, 0.1838], ["C", 0.3333, 0.6667, 0.1838], ["C", 0.3333, 0.1667, 0.1838], ["C", 0.5, 0.5, 0.1838], ["C", 0.6667, 0.8333, 0.1838], ["C", 0.5, 1.0, 0.1838], ["C", 0.6667, 0.3333, 0.1838], ["C", 0.8333, 0.6667, 0.1838], ["C", 0.8333, 0.1667, 0.1838], ["Si", 1.0, 0.5, 0.2263], ["Si", 0.1667, 0.8333, 0.2263], ["Si", 0.0, 0.0, 0.2263], ["Si", 0.1667, 0.3333, 0.2263], ["Si", 0.3333, 0.6667, 0.2263], ["Si", 0.3333, 0.1667, 0.2263], ["Si", 0.5, 0.5, 0.2263], ["Si", 0.6667, 0.8333, 0.2263], ["Si", 0.5, 1.0, 0.2263], ["Si", 0.6667, 0.3333, 0.2263], ["Si", 0.8333, 0.6667, 0.2263], ["Si", 0.8333, 0.1667, 0.2263], ["C", 0.1667, 0.6667, 0.2405], ["C", 0.3333, 0.0, 0.2405], ["C", 0.1667, 0.1667, 0.2405], ["C", 0.3333, 0.5, 0.2405], ["C", 0.5, 0.8333, 0.2405], ["C", 0.5, 0.3333, 0.2405], ["C", 0.6667, 0.6667, 0.2405], ["C", 0.8333, 0.0, 0.2405], ["C", 0.6667, 0.1667, 0.2405], ["C", 0.8333, 0.5, 0.2405], ["C", 0.0, 0.8333, 0.2405], ["C", 0.0, 0.3333, 0.2405], ["H", 0.1667, 0.6667, 0.2646], ["H", 0.3333, 0.0, 0.2646], ["H", 0.1667, 0.1667, 0.2646], ["H", 0.3333, 0.5, 0.2646], ["H", 0.5, 0.8333, 0.2646], ["H", 0.5, 0.3333, 0.2646], ["H", 0.6667, 0.6667, 0.2646], ["H", 0.8333, 0.0, 0.2646], ["H", 0.6667, 0.1667, 0.2646], ["H", 0.8333, 0.5, 0.2646], ["H", 0.0, 0.8333, 0.2646], ["H", 0.0, 0.3333, 0.2646], ["O", 0.3671, 0.3797, 0.7046], ["Zr", 0.8015, 0.8175, 0.6877], ["Zr", 0.0172, 0.3479, 0.9345], ["O", 0.3452, 0.1806, 0.9639], ["Y", 0.9819, 0.6467, 0.6835], ["Y", 0.9375, 0.5834, 0.8145], ["N", 0.8482, 0.6855, 0.9583], ["Y", 0.1702, 0.585, 0.7569], ["O", 0.1727, 0.8445, 0.9644], ["O", 0.5324, 0.9057, 0.8178], ["O", 0.8189, 0.7062, 0.8297], ["Y", 0.3211, 0.8421, 0.6815], ["N", 0.9521, 0.5429, 0.8642], ["O", 0.4927, 0.9075, 0.9071], ["O", 0.1192, 0.8213, 0.8185], ["O", 0.8369, 0.1904, 0.6521], ["O", 0.5363, 0.6776, 0.885], ["O", 0.7258, 0.3237, 0.8158], ["O", 0.7033, 0.011, 0.767], ["N", 0.5048, 0.0094, 0.6553], ["Zr", 0.1472, 0.5556, 0.8629], ["O", 0.4977, 0.5104, 0.9619], ["O", 0.5696, 0.4235, 0.7725], ["Zr", 0.3374, 0.9149, 0.8127], ["O", 0.3149, 0.3163, 0.8076], ["N", 0.8237, 0.6738, 0.7156], ["O", 0.3446, 0.6785, 0.6516], ["Zr", 0.5439, 0.8694, 0.865], ["O", 0.8563, 0.2778, 0.9044], ["Y", 0.5438, 0.3612, 0.9338], ["O", 0.8402, 0.4199, 0.7002], ["O", 0.333, 0.6845, 0.9615], ["Y", 0.1115, 0.8703, 0.8688], ["N", 0.1386, 0.3519, 0.8565], ["O", 0.6743, 0.3133, 0.9632], ["O", 0.8288, 0.6775, 0.6533], ["O", 0.9566, 0.965, 0.716], ["N", 0.0658, 0.0453, 0.8507], ["Y", 0.715, 0.3299, 0.8704], ["Zr", 0.3843, 0.0631, 0.742], ["Zr", 0.3175, 0.5106, 0.6804], ["O", 0.236, 0.0267, 0.9085], ["N", 0.1647, 0.5452, 0.703], ["Zr", 0.9226, 0.6294, 0.9214], ["O", 0.8942, 0.1815, 0.711], ["O", 0.0307, 0.0153, 0.965], ["O", 0.172, 0.3298, 0.9621], ["O", 0.7146, 0.5035, 0.902], ["O", 0.8507, 0.1773, 0.9632], ["O", 0.7487, 0.887, 0.8554], ["Y", 0.5204, 0.3262, 0.6761], ["O", 0.1476, 0.8111, 0.6513], ["O", 0.125, 0.3414, 0.7614], ["Zr", 0.3083, 0.8985, 0.9305], ["O", 0.3288, 0.8231, 0.7688], ["Zr", 0.5081, 0.2908, 0.8087], ["Y", 0.6584, 0.1167, 0.9332], ["N", 0.4806, 0.1058, 0.7845], ["Zr", 0.6973, 0.1139, 0.8084], ["Y", 0.6758, 0.0355, 0.6857], ["O", 0.5599, 0.4083, 0.8501], ["Y", 0.3946, 0.5828, 0.9276], ["Zr", 0.9819, 0.3556, 0.6844], ["Y", 0.2943, 0.2538, 0.8601], ["Zr", 0.9128, 0.9323, 0.8213], ["O", 0.5418, 0.2434, 0.7203], ["O", 0.1455, 0.7418, 0.9071], ["Y", 0.9271, 0.1503, 0.8689], ["O", 0.4961, 0.5078, 0.653], ["N", 0.3242, 0.1606, 0.6567], ["Y", 0.1597, 0.1336, 0.6895], ["O", 0.3199, 0.7795, 0.8546], ["O", 0.9821, 0.9853, 0.6555], ["O", 0.6622, 0.847, 0.9613], ["O", 0.6472, 0.8367, 0.7127], ["O", 0.4036, 0.6198, 0.752], ["N", 0.121, 0.5293, 0.8108], ["O", 0.6794, 0.8529, 0.6536], ["Zr", 0.1901, 0.1601, 0.9338], ["O", 0.6899, 0.1031, 0.8569], ["Zr", 0.7142, 0.6573, 0.8697], ["Zr", 0.9977, 0.8182, 0.7432], ["O", 0.4777, 0.9986, 0.9641], ["Y", 0.3552, 0.3841, 0.7548], ["Zr", 0.119, 0.3376, 0.8106], ["O", 0.5563, 0.2026, 0.9061], ["Zr", 0.5237, 0.8383, 0.7501], ["O", 0.2491, 0.1453, 0.7405], ["O", 0.957, 0.6076, 0.7627], ["O", 0.3392, 0.3363, 0.91], ["O", 0.991, 0.4991, 0.6497], ["O", 0.4827, 0.9537, 0.719], ["O", 0.9626, 0.9337, 0.7767], ["Y", 0.9368, 0.1073, 0.7541], ["O", 0.9951, 0.496, 0.9604], ["N", 0.1558, 0.3406, 0.6576], ["N", 0.9083, 0.1446, 0.8102], ["N", 0.1698, 0.8631, 0.7174], ["Y", 0.8485, 0.8804, 0.9365], ["O", 0.3669, 0.0963, 0.8385], ["Y", 0.7427, 0.4569, 0.7398], ["N", 0.896, 0.7791, 0.8963], ["O", 0.1765, 0.5005, 0.9093], ["O", 0.0037, 0.1364, 0.9151]]}, "structure_after_r2scan": {"lattice_angstrom": [[9.228, 5.328, 0.0], [-9.228, 5.328, 0.0], [0.0, 0.0, 44.495]], "sites_fractional": [["Si", 0.0004, 0.4974, 0.6137], ["Si", 0.1605, 0.8278, 0.6151], ["Si", 0.9941, 0.9953, 0.6182], ["Si", 0.1622, 0.3299, 0.6185], ["Si", 0.3347, 0.6685, 0.6153], ["Si", 0.3234, 0.1559, 0.6194], ["Si", 0.4989, 0.5035, 0.6171], ["Si", 0.6661, 0.8366, 0.617], ["Si", 0.4979, 0.0016, 0.618], ["Si", 0.6666, 0.3322, 0.6073], ["Si", 0.8301, 0.6684, 0.6164], ["Si", 0.8339, 0.1686, 0.6154], ["C", 0.1663, 0.6648, 0.6009], ["C", 0.3294, 0.9968, 0.6024], ["C", 0.1623, 0.1635, 0.6037], ["C", 0.3308, 0.4978, 0.6027], ["C", 0.5004, 0.8355, 0.6021], ["C", 0.4965, 0.331, 0.6041], ["C", 0.6645, 0.6678, 0.6025], ["C", 0.8321, 0.0006, 0.6023], ["C", 0.6657, 0.1654, 0.601], ["C", 0.8327, 0.5022, 0.6014], ["C", 0.9961, 0.8319, 0.6019], ["C", 0.9999, 0.3316, 0.6011], ["Si", 0.1675, 0.6665, 0.559], ["Si", 0.3319, 0.9989, 0.5601], ["Si", 0.1651, 0.1652, 0.5606], ["Si", 0.3326, 0.4996, 0.56], ["Si", 0.5, 0.8338, 0.5598], ["Si", 0.4986, 0.3324, 0.5591], ["Si", 0.6661, 0.6677, 0.5598], ["Si", 0.8337, 0.0001, 0.5599], ["Si", 0.6664, 0.1653, 0.5584], ["Si", 0.8338, 0.5012, 0.5583], ["Si", 0.9992, 0.8339, 0.5596], ["Si", 0.0011, 0.3326, 0.5592], ["C", 0.1667, 0.5, 0.5453], ["C", 0.3333, 0.8333, 0.5453], ["C", 0.1667, 1.0, 0.5453], ["C", 0.3333, 0.3333, 0.5453], ["C", 0.5, 0.6667, 0.5453], ["C", 0.5, 0.1667, 0.5453], ["C", 0.6667, 0.5, 0.5453], ["C", 0.8333, 0.8333, 0.5453], ["C", 0.6667, 1.0, 0.5453], ["C", 0.8333, 0.3333, 0.5453], ["C", 0.0, 0.6667, 0.5453], ["C", 0.0, 0.1667, 0.5453], ["Si", 0.1667, 0.5, 0.5027], ["Si", 0.3333, 0.8333, 0.5027], ["Si", 0.1667, 1.0, 0.5027], ["Si", 0.3333, 0.3333, 0.5027], ["Si", 0.5, 0.6667, 0.5027], ["Si", 0.5, 0.1667, 0.5027], ["Si", 0.6667, 0.5, 0.5027], ["Si", 0.8333, 0.8333, 0.5027], ["Si", 0.6667, 1.0, 0.5027], ["Si", 0.8333, 0.3333, 0.5027], ["Si", 0.0, 0.6667, 0.5027], ["Si", 0.0, 0.1667, 0.5027], ["C", 0.1667, 0.6667, 0.4885], ["C", 0.3333, 0.0, 0.4885], ["C", 0.1667, 0.1667, 0.4885], ["C", 0.3333, 0.5, 0.4885], ["C", 0.5, 0.8333, 0.4885], ["C", 0.5, 0.3333, 0.4885], ["C", 0.6667, 0.6667, 0.4885], ["C", 0.8333, 0.0, 0.4885], ["C", 0.6667, 0.1667, 0.4885], ["C", 0.8333, 0.5, 0.4885], ["C", 0.0, 0.8333, 0.4885], ["C", 0.0, 0.3333, 0.4885], ["Si", 0.1667, 0.6667, 0.4461], ["Si", 0.3333, 0.0, 0.4461], ["Si", 0.1667, 0.1667, 0.4461], ["Si", 0.3333, 0.5, 0.4461], ["Si", 0.5, 0.8333, 0.4461], ["Si", 0.5, 0.3333, 0.4461], ["Si", 0.6667, 0.6667, 0.4461], ["Si", 0.8333, 0.0, 0.4461], ["Si", 0.6667, 0.1667, 0.4461], ["Si", 0.8333, 0.5, 0.4461], ["Si", 0.0, 0.8333, 0.4461], ["Si", 0.0, 0.3333, 0.4461], ["C", 1.0, 0.5, 0.4321], ["C", 0.1667, 0.8333, 0.4321], ["C", 0.0, 0.0, 0.4321], ["C", 0.1667, 0.3333, 0.4321], ["C", 0.3333, 0.6667, 0.4321], ["C", 0.3333, 0.1667, 0.4321], ["C", 0.5, 0.5, 0.4321], ["C", 0.6667, 0.8333, 0.4321], ["C", 0.5, 1.0, 0.4321], ["C", 0.6667, 0.3333, 0.4321], ["C", 0.8333, 0.6667, 0.4321], ["C", 0.8333, 0.1667, 0.4321], ["Si", 1.0, 0.5, 0.3895], ["Si", 0.1667, 0.8333, 0.3895], ["Si", 0.0, 0.0, 0.3895], ["Si", 0.1667, 0.3333, 0.3895], ["Si", 0.3333, 0.6667, 0.3895], ["Si", 0.3333, 0.1667, 0.3895], ["Si", 0.5, 0.5, 0.3895], ["Si", 0.6667, 0.8333, 0.3895], ["Si", 0.5, 1.0, 0.3895], ["Si", 0.6667, 0.3333, 0.3895], ["Si", 0.8333, 0.6667, 0.3895], ["Si", 0.8333, 0.1667, 0.3895], ["C", 0.1667, 0.6667, 0.3754], ["C", 0.3333, 0.0, 0.3754], ["C", 0.1667, 0.1667, 0.3754], ["C", 0.3333, 0.5, 0.3754], ["C", 0.5, 0.8333, 0.3754], ["C", 0.5, 0.3333, 0.3754], ["C", 0.6667, 0.6667, 0.3754], ["C", 0.8333, 0.0, 0.3754], ["C", 0.6667, 0.1667, 0.3754], ["C", 0.8333, 0.5, 0.3754], ["C", 0.0, 0.8333, 0.3754], ["C", 0.0, 0.3333, 0.3754], ["H", 0.1667, 0.6667, 0.3513], ["H", 0.3333, 0.0, 0.3513], ["H", 0.1667, 0.1667, 0.3513], ["H", 0.3333, 0.5, 0.3513], ["H", 0.5, 0.8333, 0.3513], ["H", 0.5, 0.3333, 0.3513], ["H", 0.6667, 0.6667, 0.3513], ["H", 0.8333, 0.0, 0.3513], ["H", 0.6667, 0.1667, 0.3513], ["H", 0.8333, 0.5, 0.3513], ["H", 0.0, 0.8333, 0.3513], ["H", 0.0, 0.3333, 0.3513], ["Si", 0.9991, 0.4993, 0.9983], ["Si", 0.1657, 0.8342, 0.0016], ["Si", 0.0054, 0.0004, 0.002], ["Si", 0.1697, 0.3327, 0.9999], ["Si", 0.3325, 0.6706, 0.9981], ["Si", 0.3371, 0.1689, 0.0015], ["Si", 0.5023, 0.503, 0.9989], ["Si", 0.6651, 0.835, 0.9989], ["Si", 0.4954, 0.9982, 0.0013], ["Si", 0.6705, 0.3295, 0.9998], ["Si", 0.8352, 0.6678, 0.9976], ["Si", 0.8367, 0.1658, 0.0007], ["C", 0.1654, 0.6653, 0.0134], ["C", 0.3326, 0.0012, 0.0154], ["C", 0.1702, 0.169, 0.0149], ["C", 0.3344, 0.5026, 0.0126], ["C", 0.4987, 0.8329, 0.0139], ["C", 0.5047, 0.3363, 0.0136], ["C", 0.668, 0.6686, 0.0128], ["C", 0.8353, 0.9991, 0.014], ["C", 0.6674, 0.163, 0.0143], ["C", 0.8344, 0.5, 0.0129], ["C", 0.9992, 0.8318, 0.0149], ["C", 0.0029, 0.3348, 0.0135], ["Si", 0.1661, 0.6657, 0.0561], ["Si", 0.3331, 0.0002, 0.0572], ["Si", 0.1673, 0.1672, 0.057], ["Si", 0.3335, 0.5009, 0.0559], ["Si", 0.4996, 0.8327, 0.0563], ["Si", 0.5013, 0.3344, 0.0563], ["Si", 0.6671, 0.667, 0.0557], ["Si", 0.8332, 0.9993, 0.0565], ["Si", 0.6667, 0.1658, 0.0566], ["Si", 0.8337, 0.5004, 0.0558], ["Si", 0.9991, 0.8323, 0.0568], ["Si", 0.0007, 0.334, 0.0563], ["C", 0.1667, 0.5, 0.0706], ["C", 0.3333, 0.8333, 0.0706], ["C", 0.1667, 1.0, 0.0706], ["C", 0.3333, 0.3333, 0.0706], ["C", 0.5, 0.6667, 0.0706], ["C", 0.5, 0.1667, 0.0706], ["C", 0.6667, 0.5, 0.0706], ["C", 0.8333, 0.8333, 0.0706], ["C", 0.6667, 1.0, 0.0706], ["C", 0.8333, 0.3333, 0.0706], ["C", 0.0, 0.6667, 0.0706], ["C", 0.0, 0.1667, 0.0706], ["Si", 0.1667, 0.5, 0.1132], ["Si", 0.3333, 0.8333, 0.1132], ["Si", 0.1667, 1.0, 0.1132], ["Si", 0.3333, 0.3333, 0.1132], ["Si", 0.5, 0.6667, 0.1132], ["Si", 0.5, 0.1667, 0.1132], ["Si", 0.6667, 0.5, 0.1132], ["Si", 0.8333, 0.8333, 0.1132], ["Si", 0.6667, 1.0, 0.1132], ["Si", 0.8333, 0.3333, 0.1132], ["Si", 0.0, 0.6667, 0.1132], ["Si", 0.0, 0.1667, 0.1132], ["C", 0.1667, 0.6667, 0.1273], ["C", 0.3333, 0.0, 0.1273], ["C", 0.1667, 0.1667, 0.1273], ["C", 0.3333, 0.5, 0.1273], ["C", 0.5, 0.8333, 0.1273], ["C", 0.5, 0.3333, 0.1273], ["C", 0.6667, 0.6667, 0.1273], ["C", 0.8333, 0.0, 0.1273], ["C", 0.6667, 0.1667, 0.1273], ["C", 0.8333, 0.5, 0.1273], ["C", 0.0, 0.8333, 0.1273], ["C", 0.0, 0.3333, 0.1273], ["Si", 0.1667, 0.6667, 0.1698], ["Si", 0.3333, 0.0, 0.1698], ["Si", 0.1667, 0.1667, 0.1698], ["Si", 0.3333, 0.5, 0.1698], ["Si", 0.5, 0.8333, 0.1698], ["Si", 0.5, 0.3333, 0.1698], ["Si", 0.6667, 0.6667, 0.1698], ["Si", 0.8333, 0.0, 0.1698], ["Si", 0.6667, 0.1667, 0.1698], ["Si", 0.8333, 0.5, 0.1698], ["Si", 0.0, 0.8333, 0.1698], ["Si", 0.0, 0.3333, 0.1698], ["C", 1.0, 0.5, 0.1838], ["C", 0.1667, 0.8333, 0.1838], ["C", 0.0, 0.0, 0.1838], ["C", 0.1667, 0.3333, 0.1838], ["C", 0.3333, 0.6667, 0.1838], ["C", 0.3333, 0.1667, 0.1838], ["C", 0.5, 0.5, 0.1838], ["C", 0.6667, 0.8333, 0.1838], ["C", 0.5, 1.0, 0.1838], ["C", 0.6667, 0.3333, 0.1838], ["C", 0.8333, 0.6667, 0.1838], ["C", 0.8333, 0.1667, 0.1838], ["Si", 1.0, 0.5, 0.2263], ["Si", 0.1667, 0.8333, 0.2263], ["Si", 0.0, 0.0, 0.2263], ["Si", 0.1667, 0.3333, 0.2263], ["Si", 0.3333, 0.6667, 0.2263], ["Si", 0.3333, 0.1667, 0.2263], ["Si", 0.5, 0.5, 0.2263], ["Si", 0.6667, 0.8333, 0.2263], ["Si", 0.5, 1.0, 0.2263], ["Si", 0.6667, 0.3333, 0.2263], ["Si", 0.8333, 0.6667, 0.2263], ["Si", 0.8333, 0.1667, 0.2263], ["C", 0.1667, 0.6667, 0.2405], ["C", 0.3333, 0.0, 0.2405], ["C", 0.1667, 0.1667, 0.2405], ["C", 0.3333, 0.5, 0.2405], ["C", 0.5, 0.8333, 0.2405], ["C", 0.5, 0.3333, 0.2405], ["C", 0.6667, 0.6667, 0.2405], ["C", 0.8333, 0.0, 0.2405], ["C", 0.6667, 0.1667, 0.2405], ["C", 0.8333, 0.5, 0.2405], ["C", 0.0, 0.8333, 0.2405], ["C", 0.0, 0.3333, 0.2405], ["H", 0.1667, 0.6667, 0.2646], ["H", 0.3333, 0.0, 0.2646], ["H", 0.1667, 0.1667, 0.2646], ["H", 0.3333, 0.5, 0.2646], ["H", 0.5, 0.8333, 0.2646], ["H", 0.5, 0.3333, 0.2646], ["H", 0.6667, 0.6667, 0.2646], ["H", 0.8333, 0.0, 0.2646], ["H", 0.6667, 0.1667, 0.2646], ["H", 0.8333, 0.5, 0.2646], ["H", 0.0, 0.8333, 0.2646], ["H", 0.0, 0.3333, 0.2646], ["O", 0.3592, 0.3656, 0.7044], ["Zr", 0.7982, 0.8022, 0.688], ["Zr", 0.0121, 0.3316, 0.9348], ["O", 0.3416, 0.1768, 0.9645], ["Y", 0.981, 0.633, 0.6838], ["Y", 0.9355, 0.5652, 0.8146], ["N", 0.8446, 0.6767, 0.959], ["Y", 0.1679, 0.5675, 0.7578], ["O", 0.1705, 0.839, 0.9653], ["O", 0.5268, 0.8883, 0.819], ["O", 0.817, 0.6852, 0.8304], ["Y", 0.3209, 0.8434, 0.6804], ["N", 0.9503, 0.5204, 0.8636], ["O", 0.4949, 0.8901, 0.908], ["O", 0.1156, 0.8038, 0.8194], ["O", 0.8326, 0.1797, 0.6518], ["O", 0.5339, 0.6589, 0.8862], ["O", 0.7219, 0.3006, 0.815], ["O", 0.699, 0.992, 0.7676], ["N", 0.5092, 0.0145, 0.6555], ["Zr", 0.1438, 0.5344, 0.8625], ["O", 0.4976, 0.5024, 0.9618], ["O", 0.5678, 0.4079, 0.7724], ["Zr", 0.3343, 0.8987, 0.8131], ["O", 0.3138, 0.2984, 0.8074], ["N", 0.8178, 0.6554, 0.7159], ["O", 0.3417, 0.6737, 0.6524], ["Zr", 0.5405, 0.8501, 0.8656], ["O", 0.8515, 0.2599, 0.9045], ["Y", 0.5369, 0.3449, 0.9334], ["O", 0.8244, 0.3991, 0.6981], ["O", 0.3305, 0.6831, 0.9608], ["Y", 0.1141, 0.8498, 0.8707], ["N", 0.1378, 0.3304, 0.8565], ["O", 0.673, 0.3095, 0.9634], ["O", 0.8272, 0.6658, 0.6534], ["O", 0.9553, 0.9467, 0.7159], ["N", 0.0669, 0.0247, 0.8525], ["Y", 0.7114, 0.3108, 0.8704], ["Zr", 0.3754, 0.0442, 0.7418], ["Zr", 0.3112, 0.5018, 0.681], ["O", 0.2356, 0.0023, 0.9105], ["N", 0.1538, 0.5247, 0.7037], ["Zr", 0.9144, 0.6115, 0.9233], ["O", 0.8959, 0.1662, 0.7108], ["O", 0.0242, 0.0049, 0.9653], ["O", 0.1708, 0.3235, 0.9621], ["O", 0.7129, 0.4864, 0.9022], ["O", 0.8466, 0.1706, 0.9638], ["O", 0.7472, 0.8666, 0.8559], ["Y", 0.5128, 0.3165, 0.6778], ["O", 0.1433, 0.8038, 0.6514], ["O", 0.1218, 0.3198, 0.7617], ["Zr", 0.3038, 0.8619, 0.9327], ["O", 0.3276, 0.8035, 0.7694], ["Zr", 0.5062, 0.2737, 0.8084], ["Y", 0.6546, 0.102, 0.9333], ["N", 0.4672, 0.0859, 0.784], ["Zr", 0.6973, 0.0931, 0.8092], ["Y", 0.6755, 0.0224, 0.6856], ["O", 0.5569, 0.3879, 0.8501], ["Y", 0.3862, 0.5623, 0.9276], ["Zr", 0.9745, 0.3408, 0.6841], ["Y", 0.2943, 0.2359, 0.86], ["Zr", 0.917, 0.9115, 0.8225], ["O", 0.5311, 0.2284, 0.7206], ["O", 0.1349, 0.7153, 0.9092], ["Y", 0.9254, 0.1297, 0.8691], ["O", 0.4965, 0.5017, 0.6539], ["N", 0.3204, 0.153, 0.6574], ["Y", 0.1512, 0.1259, 0.6891], ["O", 0.3145, 0.7604, 0.8563], ["O", 0.98, 0.9791, 0.6552], ["O", 0.6645, 0.8455, 0.9621], ["O", 0.647, 0.8222, 0.7129], ["O", 0.4001, 0.6017, 0.751], ["N", 0.1203, 0.5102, 0.8106], ["O", 0.6773, 0.8455, 0.6539], ["Zr", 0.186, 0.1361, 0.9333], ["O", 0.6896, 0.0838, 0.8573], ["Zr", 0.7123, 0.6409, 0.8702], ["Zr", 0.9932, 0.7991, 0.7435], ["O", 0.4753, 0.9922, 0.9646], ["Y", 0.3517, 0.3653, 0.7547], ["Zr", 0.1176, 0.318, 0.8107], ["O", 0.5551, 0.1895, 0.906], ["Zr", 0.5187, 0.8208, 0.7499], ["O", 0.24, 0.1266, 0.74], ["O", 0.9527, 0.5871, 0.7625], ["O", 0.3332, 0.3166, 0.91], ["O", 0.9885, 0.4896, 0.6496], ["O", 0.4803, 0.9385, 0.7187], ["O", 0.9575, 0.9114, 0.7771], ["Y", 0.9338, 0.0862, 0.7545], ["O", 0.9935, 0.4869, 0.9605], ["N", 0.1522, 0.3316, 0.6578], ["N", 0.907, 0.122, 0.8112], ["N", 0.1666, 0.8408, 0.7182], ["Y", 0.8429, 0.8672, 0.9362], ["O", 0.3692, 0.0781, 0.8389], ["Y", 0.7383, 0.4389, 0.7397], ["N", 0.8942, 0.7623, 0.897], ["O", 0.1717, 0.4811, 0.909], ["O", 0.999, 0.1197, 0.9157]]}, "definitions": "The barrier for holes is the channel's valence edge less the insulator's, and that for electrons is the insulator's conduction edge less the channel's. By our own rule, the glass's valence edge passes over one filled level for every 20 anions, which in oxides usually puts it 0.2 to 0.7 eV under the highest, and with nitrogen can put it further. Its conduction edge passes over up to as many empty levels that are spread over fewer than ten atoms.", "run_times": ["r²SCAN and HSE06 on the channel's crystal (8 atoms): 8 s on 16 vCPUs (Intel Xeon).", "melt, quench and vibrations of the glass with PET-MAD, 6 runs (99 atoms): 1,512 to 1,624 s each on 4 vCPUs (AMD EPYC).", "r²SCAN relaxation of the glass in the DFT code, 6 runs (99 atoms): 198 to 818 s each on 16 vCPUs (AMD EPYC, Intel Xeon).", "levels of the glass in the DFT code, once with HSE06 and twice with dielectric-dependent PBE0, 6 runs (99 atoms): 198 to 499 s each on 16 vCPUs (AMD EPYC, Intel Xeon).", "melt and quench of the insulator on the channel with PET-MAD, 10 runs (272 atoms): 671 to 1,394 s each on 16 vCPUs (AMD EPYC, Intel Xeon).", "r²SCAN relaxation of the stack in the DFT code, 10 runs (368 atoms): 184 to 492 s each on 16 vCPUs (AMD EPYC, Intel Xeon)."]}